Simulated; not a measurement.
{"formula": "GdCo9Si4", "space_group": "I4/mcm", "property": "orbital make-up of the electronic states", "method": {"name": "r²SCAN, with Löwdin's projections of the states", "program": "our DFT code", "known_error": "In our tests on 61 crystals, our DFT code and VASP agreed within 0.05 eV on a centre and 1 point on a share nine times in ten, but another choice of orbitals often changes a share by 10 to 60% of itself, and typically moves a centre by 0.1 eV, or by 0.3 for an early metal's d and 0.7 for a metal's p."}, "notes": ["Our DFT code projects the states on free atoms' orbitals, made orthogonal by Löwdin's method, and our own script averages over energy, so counts and shares are approximate.", "A shell's centre is the mean energy of the middle 80% of its filled states, over all its element's atoms, and its marks are the means around their 10% and 90% points. Its count includes its share of the bonds, so a formally empty shell has one too.", "r²SCAN puts Gd's filled 4f states about 3 eV too high, and its empty ones too low.", "Energies are from the Fermi level, and states are counted down to −12 eV, or −17 for Gd 5d and Si 3p. A shell may have gaps between its marks, so its centre is a mean and needn't be a level. Weight in a distant band can pull a mark far out, and the centre too.", "Densities of states are of both spins, and are converged to about 5%, except beside narrow peaks and in dips. Those at the Fermi level are averaged over about 0.1 eV, so beside a steep edge they take in its tail.", "The rest of the states lies in shells that aren't named, such as most elements' outer s, or in no orbital, as between the atoms. Most metals' empty p shells aren't projected on, so their neighbours' counts and shares take in part of that weight.", "The d shell of Gd is wide enough to take in part of the neighbours' states, so its weight in the filled states and at the Fermi level can be too high.", "These states are calculated without spin–orbit coupling, which would split Gd 4f.", "The remaining notes are on the crystal's structure and ground state.", "r²SCAN puts the magnetic metals Cr, Fe and Co too low in energy beside many of their compounds, so one that has been made can seem unstable, most of all where that element is among its competing phases.", "r²SCAN can give a metal moments that are too large, or that the real one lacks, and can choose the wrong order."], "caution": "The crystal's structure or ground state is in some doubt; see the notes after the results.", "structure": {"cell": {"a": 7.657, "c": 11.545}, "sites": [["Gd", "4a", 0, 0, 0.25], ["Co", "4d", 0, 0.5, 0], ["Co", "16k", 0.0682, 0.1961, 0], ["Co", "16l", 0.1291, 0.6291, 0.3196], ["Si", "16l", 0.1674, 0.6674, 0.1248]], "relaxed_in": "r²SCAN", "starting_structure": "a calculated one from the Materials Project"}, "values": {"filled_shells": {"Gd 5d": {"electrons_per_atom": 2.3, "centre_eV": -3.04, "lower_mark_eV": -7.9, "upper_mark_eV": -0.5}, "Gd 4f": {"electrons_per_atom": 7.1, "centre_eV": -4.93, "lower_mark_eV": -5.0, "upper_mark_eV": -4.8}, "Co 3d": {"electrons_per_atom": 7.9, "centre_eV": -2.41, "lower_mark_eV": -4.7, "upper_mark_eV": -0.7}, "Si 3p": {"electrons_per_atom": 3.1, "centre_eV": -4.42, "lower_mark_eV": -7.2, "upper_mark_eV": -1.5}}, "states_at_the_fermi_level_per_eV_per_atom": 0.36, "mean_states_per_eV_per_atom_in_ranges_from_the_fermi_level": {"−1.5 to 0 eV": 1.12, "−0.3 to 0 eV": 0.67, "0 to 0.3 eV": 0.47, "0 to 1.5 eV": 0.68}, "shares_at_the_fermi_level_percent": {"Co 3d": 64, "Si 3p": 17, "Gd 5d": 8, "the rest": 11}, "states_at_the_fermi_level_per_eV_per_atom_of_its_element": {"Gd 5d": 0.4, "Gd 4f": 0.005, "Co 3d": 0.35, "Si 3p": 0.21}}, "ground_state": {"method": "r²SCAN", "program": "our DFT code", "energy_above_hull_meV_per_atom": 5, "magnetic_order": "ferromagnetic", "kind_of_order_is_decided_in_this_method": false}, "notes_on_the_results": {"notes": ["Within 1.5 eV of the Fermi level the density of states, per eV and atom and averaged over about 0.1 eV, is highest (1.52) at −1.30 eV. Within 1.5 eV of the Fermi level it is lowest (0.33) at +0.05 eV.", "The remaining notes are on the crystal's structure and ground state.", "The magnetic order is undecided, since the lowest states are too close to rank with confidence."]}, "run_times": {"this_property": ["Our DFT code, r²SCAN single point with density of states (28 atoms, 6×6×6 k-mesh, 12×12×12 k-mesh for the density of states, spin-polarised): 6.3 min on 16 vCPUs (AMD EPYC)."]}}